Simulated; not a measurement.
{"formula": "La3SnN2", "space_group": "Pmmn", "property": "optical response and colour of a metal", "method": {"name": "r²SCAN+rVV10", "program": "dft", "known_error": "In our tests on 21 metals, its reflectance near 633 nm missed the measured one by 4 percentage points in the median, but by 19 to 28 in copper, TiN and AuAl₂, and in an earlier test by 38 in VN."}, "notes": ["The spectrum is that of independent particles, without local fields or spin–orbit coupling. The free electrons' damping isn't calculated, but taken as 0.1 eV. The transitions between bands are smeared by 0.1 eV, and their lifetimes, which would smooth peaks and dips, are left out.", "A reflectance is a flat surface's at normal incidence, and the colour is that of its mirror reflection in daylight. They and ε are means over polarisations. The film is free-standing and has that mean ε, and the sunlight is AM1.5G. The sphere is far smaller than the wavelength, and a value for a range is a mean over photon energy.", "r²SCAN+rVV10 misplaces the f levels of La, so the transitions from or to them are unreliable.", "The lowest plasmon is taken as the first energy at which ε₁ rises through zero with an ε₂ under 2, or under 5 if that zero is sharp. The strongest peak of energy loss can lie far higher. Over 8 eV ε₁ often grazes zero, so the plasmon can be many eV wide, and another zero could have counted. Its energy hasn't been tested against measurement."], "structure": {"origin_choice": 2, "cell": {"a": 4.149, "b": 12.764, "c": 5.634}, "sites": [["La", "2a", 0.25, 0.25, 0.2093], ["La", "4e", 0.25, 0.0242, 0.753], ["Sn", "2b", 0.25, 0.75, 0.3239], ["N", "4e", 0.25, 0.0624, 0.1623]], "relaxed_in": "r²SCAN+rVV10", "starting_structure": "a calculated one from the Alexandria database"}, "values": {"unscreened_plasma_energy_of_free_electrons_eV": 2.35, "least_unscreened_plasma_energy_over_polarisations_eV": 1.04, "polarisation_of_plasmon_and_onset": "along a", "lowest_plasmon_eV": 12.18, "interband_onset_eV": null, "reflectance_percent": {"450 nm": 37, "550 nm": 37, "633 nm": 38, "650 nm": 37}, "permittivity_at_633_nm": {"ε1": 12, "ε2": 9.2}, "interband_ε2": {"0.5 eV": 9.3, "0.75 eV": 7.5, "1 eV": 7.1, "1.25 eV": 4.8, "1.5 eV": 3.6, "2 eV": 9.8, "3 eV": 10, "5 eV": 8.0}, "colour_CIELAB": {"L*": 68, "a*": 0, "b*": 1, "C*": 1}, "sunlight_absorbed_by_an_opaque_piece_percent": 63, "daylight_through_a_10_nm_film_percent": 37, "width_of_hyperbolic_range_eV": 0.28, "absorption_of_a_small_sphere_in_water_um2_per_um3": {"400 to 700 nm": 13, "700 to 1350 nm": 6.0}, "mean_interband_ε2_from_800_to_2500_nm": 6.1}, "ground_state": {"method": "r²SCAN+rVV10", "program": "dft", "energy_above_hull_meV_per_atom": 48, "magnetic_order": "none"}, "notes_on_the_results": {"notes": ["The free electrons' plasma energy is 2.35 eV (3.5 along a, 1.0 along b and 1.7 along c). The plasmon is given for light polarised along a, where the crystal conducts best. That polarisation's ε₁ first rises through zero at 1.47 eV, but with an ε₂ of 5.8 that is too damped to count as a plasmon. The lowest zero that is sharp, or has little loss, is the plasmon at 12.18 eV.", "Up to 8 eV, the mean ε₂ of the transitions between bands has a local peak of 11 at 2.4 eV. For light polarised along a, the ε₂ of the transitions between bands is already over 1 at 0.3 eV, the lowest energy that is looked at, so no onset is given. A clear window, in which it stays under 1 just above the plasmon, is looked for only where the plasmon lies under 5 eV.", "At 633 nm, by axis, ε is 4.4 + 7.8i along a, 18 + 11i along b and 14 + 9.0i along c. Depending on the polarisation, it reflects 32% along a, 42% along b and 39% along c, a contrast of 11 points by the unrounded values.", "Between 0.5 and 5 eV, a small sphere of it in water absorbs with its most prominent peak at 1.41 eV, where its cross-section for each volume is 7.9 μm² per μm³ and ε is −1.2 + 6.4i for the polarisation that absorbs most. By 5 eV that cross-section has risen further, to 58. The sphere's plasmon needs ε₁ near −3.5 and a small ε₂.", "From 0.50 eV to 0.78 eV the crystal is hyperbolic: ε₁ is negative for one polarisation and positive for another, and in both larger in size than ε₂. The loss matters least at 0.55 eV, where ε is −38 + 24i along a, 4.7 + 4.1i along b and 8.4 + 5.4i along c. Its lower end is set by the positive ε₁, and just beyond it ε is 5.1 + 5.6i along c. Its upper end is set by the negative ε₁, and just beyond it ε is −14 + 14i along a."]}, "run_times": {"this_property": ["r²SCAN+rVV10 single point with independent-particle optics (12 atoms, 216 k-points, 108-point k-mesh for the optics, 213 bands, k·p interpolation between the k-points): 51 s on 16 vCPUs (AMD EPYC)."]}}